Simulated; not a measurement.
{"formula": "YMnO3", "space_group": "P6_3cm", "property": "the paramagnet's gap, local moment and mass enhancement, from its frontier d bands alone", "method": {"name": "DMFT on the frontier bands, starting from the crystal as relaxed in r²SCAN+U (U = 1.7 eV on Mn)", "program": "w2dynamics 1.1.5; Quantum ESPRESSO 7.5; our DFT code; TRIQS 4.0.2", "settings": {"bands": "r2scan", "kelvin": 600}, "run_in": "r²SCAN+DMFT on the frontier bands at 600 K", "by_quantity": ["band gap: r²SCAN+DMFT on the frontier bands at 600 K, paramagnetic"], "in_general": "Dynamical mean-field theory, by quantum Monte Carlo without magnetic order, on only the r²SCAN d bands at the Fermi level, which must stand apart. U and J come from the constrained RPA, raised by 15% (PBEsol's by 30%) where only some d orbitals count. Only density–density terms are kept. Correlations between atoms, spin–orbit coupling and other bands, which may narrow a gap, are left out. Quantum ESPRESSO gives the bands, our DFT code U and J, w2dynamics the impurity's solution, and TRIQS the lattice sums. Our own scripts choose the bands, run the loop, fit the self-energy, and derive gaps, masses and γ.", "caveats": ["The gap is found from a self-energy that is continued from imaginary frequencies, so gaps that differ by under about 0.4 eV may differ only by noise.", "Whether and by how much the calculated U and J are raised was chosen here to suit measured gaps and heat capacities, perhaps including this crystal's."]}, "values": {"paramagnet's_state_by_DMFT_on_the_frontier_bands_(insulator_semimetal_bad_metal_damped_metal_or_Fermi_liquid)": "insulator", "paramagnet's_gap_by_DMFT_on_the_frontier_bands_in_eV": 2.6, "gap_clear_of_the_other_bands_in_DMFT_on_the_frontier_bands": true, "mass_enhancement_by_DMFT_on_the_frontier_bands": null, "electronic_heat_capacity_coefficient_γ_by_DMFT_on_the_frontier_bands_per_formula_unit_in_mJ/(mol_K²)": null, "paramagnet's_lasting_local_moment_along_one_axis_by_DMFT_on_the_frontier_bands_in_μB": 4.0, "instantaneous_local_moment_along_one_axis_by_DMFT_on_the_frontier_bands_in_μB": 3.97}, "structure": {"cell": {"a": 6.138, "c": 11.446}, "sites": [["Y", "2a", 0, 0, 0], ["Y", "4b", "1/3", "2/3", 0.044], ["Mn", "6c", 0.3338, 0, 0.2753], ["O", "2a", 0, 0, 0.2986], ["O", "4b", "1/3", "2/3", 0.2561], ["O", "6c", 0.3066, 0, 0.1122], ["O", "6c", 0.3596, 0, 0.4383]], "relaxed_in": "r²SCAN+U (U = 1.7 eV on Mn)", "starting_structure": "a measured one from the Crystallography Open Database"}, "notes_on_the_results": {"notes": ["DMFT of the paramagnet at 600 K, by w2dynamics and TRIQS on Mn's d bands alone, which in Quantum ESPRESSO's r²SCAN (with PBEsol's pseudopotentials) without spin are 3.79 eV wide and hold 4 electrons in five orbitals on each Mn. The constrained RPA, by our DFT code, gives U = 4.3 and J = 0.44 eV. They aren't raised where all five orbitals count, so a like crystal in which fewer count is treated as more strongly correlated. Without spin, r²SCAN split the d orbitals of the high-spin salts Li₆MnCl₈, MnPS₃ and CoCl₂ about twice as far as PBEsol did.", "The paramagnet is an insulator, with a gap of 2.6 eV, where the bands have none. That counts these bands alone. In r²SCAN the nearest others lie 2.7 eV below the Fermi level and 3.9 eV above it, which is outside the gap if it opens evenly about that level.", "The number of electrons on each Mn fluctuates by ±0.21. Electrons in each orbital, lowest level first (x lies along a, and z at right angles to a and b): mixed 1.00; dxz 1.00; dx²−y² 1.00; mixed 1.00; dz² 0.01. The bands have 1.16, 1.16, 0.86, 0.78 and 0.03.", "Its moment is 3.97 μB at any instant, as a root mean square along one axis, and 3.96 μB of that lasts rather than being screened. The states peak at roughly −2.8 and +2.6 eV from the middle of the gap. The gap is found from a self-energy that is continued from imaginary frequencies, so gaps that differ by under about 0.4 eV may differ only by noise."], "on_the_method": {"caveats": ["The paramagnet is an insulator, with a gap of 2.6 eV, where the bands have none. That counts these bands alone.", "Its ground state is ferrimagnetic by opposed spins, unequal in size or number, on sites that are all alike in the starting structure."]}}, "run_times": {"this_calculation": ["Quantum ESPRESSO, r²SCAN ground state and orbital-projected bands (30 atoms): 12 min on 16 vCPUs (Intel Xeon)."]}}